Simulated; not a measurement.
{"formula": "In7Te10", "space_group": "R32", "property": "lattice thermal conductivity", "of": {"temperature_K": 600}, "method": {"name": "the phonons' Boltzmann equation with three-phonon, four-phonon and isotope scattering, and wave-like tunnelling between branches, on forces from r²SCAN+rVV10", "program": "The DFT code, phono3py 4.13 and FourPhonon 1.3, with our own scripts for the force constants", "known_error": "In our test of r²SCAN near 300 K on 7 crystals with such strongly damped phonons, it was typically a factor of 1.4 from the measured value, and mostly too low."}, "notes": ["The conductivity is a mean over directions, for the perfect lattice as it is at 0 K, whether or not that survives to this temperature.", "The force constants were fitted to the forces in 48 randomly displaced supercells, with Born charges found by perturbation theory with r²SCAN.", "The strongest bonds set the cubic forces' share, which says little of a loosely held atom.", "The carriers' medians are weighted by the heat that each mode carries, and that of the free path needn't be the product of the other two. These medians follow whichever modes still carry the heat, so more scattering can raise them.", "Branches are counted from the lowest at each wavevector.", "The phonons' mesh has 225 wavevectors, and a listed mode's share of the heat is that of all its equivalent wavevectors together. The modes nearest Γ also stand for the longer waves that the mesh misses, so their shares, and those of the lowest frequencies, depend on the mesh. The four-phonon rates are sampled at random, so the lifetime and share of a mode that is scattered mostly that way can be far off.", "Tunnelling between branches is in the conductivity, and is left out of the shares of the heat and of the medians.", "An element's sites are numbered in the order in which the structure lists them.", "Wavevectors q are in the reciprocal axes of the conventional cell.", "The values leave out spin–orbit coupling.", "The remaining notes are on the crystal's structure and ground state.", "The gap in r²SCAN+rVV10 is typically 20 to 30% too narrow, by our tests.", "With spin–orbit coupling a gap in r²SCAN+rVV10 is usually too narrow, so it needn't be nearer the real one than the gap without."], "caution": "Some of these results are doubtful; see the notes after them.", "values": {"conductivity_W_per_m_K": 0.31, "conductivity_by_axis_W_per_m_K": {"a": 0.27, "b": 0.27, "c": 0.38}, "isotopically_pure_conductivity_W_per_m_K": 0.31, "conductivity_in_100_nm_grains_W_per_m_K": 0.25, "conductivity_by_axis_within_one_100_nm_grain_W_per_m_K": {"a": 0.21, "b": 0.21, "c": 0.32}, "frequency_below_which_heat_is_carried_in_100_nm_grains_cm-1": {"50%": 14, "90%": 47}, "percent_of_heat_by_the_lowest_three_branches_in_100_nm_grains": 80, "lattice_thermal_diffusivity_mm2_per_s": 0.27, "isochoric_heat_capacity_MJ_per_m3_K": 1.13, "heat_carriers": {"median_free_path_nm": 42, "median_speed_km_per_s": 1.4, "median_lifetime_ps": 23, "percent_of_heat_capacity_that_carries_half_the_heat": 0.18}, "frequency_below_which_heat_is_carried_cm-1": {"50%": 12, "90%": 37}, "percent_of_heat_by_frequency_cm-1": {"0 to 10": 27, "10 to 20": 57, "20 to 30": 3, "30 to 40": 3, "40 to 50": 3, "50 to 60": 3, "over 60": 4}, "percent_of_heat_by_branch": {"1": 36, "2": 34, "3": 16, "4": 1, "5": 0, "6": 0, "7 to 102": 13}, "modes_that_carry_the_most_heat": [{"branch": 1, "at": "q = (1/5, 0, 0)", "equivalent_wavevectors": 6, "frequency_cm-1": 7, "speed_km_per_s": 1.4, "lifetime_ps": 72, "percent_of_heat": 10.4}, {"branch": 2, "at": "q = (1/5, 0, 0)", "equivalent_wavevectors": 6, "frequency_cm-1": 8, "speed_km_per_s": 1.4, "lifetime_ps": 61, "percent_of_heat": 9.6}, {"branch": 3, "at": "q = (1/5, 0, 0)", "equivalent_wavevectors": 6, "frequency_cm-1": 12, "speed_km_per_s": 2.2, "lifetime_ps": 23, "percent_of_heat": 8.8}, {"branch": 1, "at": "q = (0, 1/5, 1/3)", "equivalent_wavevectors": 6, "frequency_cm-1": 10, "speed_km_per_s": 1.3, "lifetime_ps": 40, "percent_of_heat": 5.5}, {"branch": 2, "at": "q = (0, 1/5, 1/3)", "equivalent_wavevectors": 6, "frequency_cm-1": 11, "speed_km_per_s": 1.4, "lifetime_ps": 36, "percent_of_heat": 5.3}, {"branch": 1, "at": "q = (1/5, 0, 1/3)", "equivalent_wavevectors": 6, "frequency_cm-1": 11, "speed_km_per_s": 1.4, "lifetime_ps": 32, "percent_of_heat": 4.9}, {"branch": 2, "at": "q = (1/5, 0, 1/3)", "equivalent_wavevectors": 6, "frequency_cm-1": 12, "speed_km_per_s": 1.4, "lifetime_ps": 30, "percent_of_heat": 4.4}, {"branch": 2, "at": "q = (0, 0, 1/3)", "equivalent_wavevectors": 2, "frequency_cm-1": 9, "speed_km_per_s": 1.4, "lifetime_ps": 54, "percent_of_heat": 3.9}], "heat_capacity_weighted_anharmonic_linewidth_percent_of_frequency": 6.6, "that_linewidth_without_four_phonon_scattering_percent": 2.5, "cubic_forces_at_classical_thermal_displacements_percent_of_harmonic": 29, "four_phonon_percent_of_heat_carrying_phonons_scattering": 34, "tunnelling_percent_of_conductivity": 38}, "structure": {"cell": {"a": 14.998, "c": 19.016}, "sites": [["In", "6c", 0, 0, 0.073], ["In", "18f", -0.001, 0.5789, 0.2512], ["In", "18f", 0.0833, 0.8884, 0.2699], ["Te", "6c", 0, 0, 0.3362], ["Te", "9d", 0.402, 0, 0], ["Te", "9e", 0.8366, 0, 0.5], ["Te", "18f", 0.0297, 0.5642, 0.398], ["Te", "18f", 0.0444, 0.1933, 0.1299]], "relaxed_in": "r²SCAN+rVV10", "starting_structure": "a measured one from the Crystallography Open Database"}, "ground_state": {"method": "r²SCAN+rVV10", "program": "dft", "energy_above_hull_meV_per_atom": 0, "magnetic_order": "none"}, "notes_on_the_results": {"notes": ["The conductivity would be 55% higher without four-phonon scattering, and unchanged in the relaxation-time approximation.", "Our own correction for the longest sound waves, which phono3py's mesh samples poorly, gives 15% of the conductivity.", "The grains' walls are taken to scatter every phonon. The conductivity in grains includes 0.12 W/(m K) of tunnelling, which was calculated again with the walls' scattering added to the modes' widths. The values by axis within one grain include tunnelling.", "Tunnelling isn't calculated again for the mean values without four-phonon scattering and with one isotope of each element, but is held at 0.12 W/(m K).", "By the fitted force constants, the lowest optical mode at Γ is 25 cm⁻¹, with 94% of its kinetic energy on Te (52% on Te2 and 38% on Te3); and the lowest mode of the waves that double the cell, at q = (0, 1/2, 1), is 19 cm⁻¹, with 72% of its kinetic energy on Te (26% on Te2 and 19% on Te5) and 28% on In (10% on In1 and 10% on In2). Under 40 cm⁻¹ the fit can be off by tens of cm⁻¹, and can hide a weak instability. A mode can be low because its atoms are heavy, so these shares needn't show which atom is held most loosely.", "At 600 K its phonons are strongly damped. Heat then also shifts their frequencies, which is left out, and can change the value by a third or more.", "A separate calculation of its harmonic spectrum, by frozen waves, found no imaginary mode at its own wavevectors.", "The remaining notes are on the crystal's structure and ground state.", "The ground state's band edges weren't searched for again with spin–orbit coupling, so its gap with that may be too wide."]}, "run_times": {"this_property": ["Drawing of randomly displaced supercells: 3 s on 4 vCPUs (AMD EPYC).", "r²SCAN+rVV10 single point, 17 runs: from 4 s (136 atoms, 2 k-points) to 5 s (170 atoms, 4 k-points) on one H100 GPU, summing to 71 s.", "r²SCAN+rVV10 single point, 25 runs: from 47 s (136 atoms, 2 k-points) to 2.5 min (170 atoms, 4 k-points) on 16 vCPUs, summing to 33 min.", "r²SCAN+rVV10 single point, 10 runs (102 atoms, 4 k-points): 2.4 to 6.8 min each on 4 vCPUs (Intel Xeon), summing to 38 min.", "r²SCAN DFPT permittivity and Born charges with their ground state (34 atoms, 3×3×3 k-mesh, further k-points of its own for the field's response): 5.3 min on 16 vCPUs (AMD EPYC).", "phono3py and FourPhonon, phonon Boltzmann transport with three-phonon scattering and randomly sampled four-phonon processes, after a fit of force constants to given forces (34 atoms, 225 three-phonon q-points): 12 min on 16 vCPUs (AMD EPYC).", "Together these used 16 vCPU-hours and 71 s of an H100."]}}